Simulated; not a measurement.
{"formula": "La2IrPtZn4", "space_group": "Amm2", "property": "optical response and colour of a metal", "method": {"name": "r²SCAN", "program": "dft", "known_error": "In our tests on 21 metals, its reflectance near 633 nm missed the measured one by 4 percentage points in the median, but by 19 to 28 in copper, TiN and AuAl₂, and in an earlier test by 38 in VN."}, "notes": ["The spectrum is that of independent particles, without local fields or spin–orbit coupling. The free electrons' damping isn't calculated, but taken as 0.1 eV. The transitions between bands are smeared by 0.1 eV, and their lifetimes, which would smooth peaks and dips, are left out.", "A reflectance is a flat surface's at normal incidence, and the colour is that of its mirror reflection in daylight. They and ε are means over polarisations. The film is free-standing and has that mean ε, and the sunlight is AM1.5G. The sphere is far smaller than the wavelength, and a value for a range is a mean over photon energy.", "r²SCAN misplaces the f levels of La, so the transitions from or to them are unreliable.", "The lowest plasmon is taken as the first energy at which ε₁ rises through zero with an ε₂ under 2, or under 5 if that zero is sharp. The strongest peak of energy loss can lie far higher. Over 8 eV ε₁ often grazes zero, so the plasmon can be many eV wide, and another zero could have counted. Its energy hasn't been tested against measurement."], "values": {"unscreened_plasma_energy_of_free_electrons_eV": 3.9, "least_unscreened_plasma_energy_over_polarisations_eV": 3.06, "polarisation_of_plasmon_and_onset": "along b", "lowest_plasmon_eV": 12.93, "interband_onset_eV": null, "reflectance_percent": {"450 nm": 51, "550 nm": 52, "633 nm": 51, "650 nm": 52}, "permittivity_at_633_nm": {"ε1": 1.8, "ε2": 18}, "interband_ε2": {"0.5 eV": 53, "0.75 eV": 36, "1 eV": 28, "1.25 eV": 24, "1.5 eV": 20, "2 eV": 18, "3 eV": 16, "5 eV": 6.7}, "colour_CIELAB": {"L*": 77, "a*": -1, "b*": 1, "C*": 1}, "sunlight_absorbed_by_an_opaque_piece_percent": 44, "daylight_through_a_10_nm_film_percent": 24, "width_of_hyperbolic_range_eV": 0.0, "absorption_of_a_small_sphere_in_water_um2_per_um3": {"400 to 700 nm": 15, "700 to 1350 nm": 6.0}, "mean_interband_ε2_from_800_to_2500_nm": 30}, "structure": {"cell": {"a": 7.673, "b": 4.141, "c": 10.077}, "sites": [["La", "2a", 0, 0, 0], ["La", "2b", 0.5, 0, 0.1311], ["Ir", "2a", 0, 0, 0.2764], ["Pt", "2b", 0.5, 0, 0.8497], ["Zn", "4c", 0.1956, 0, 0.7185], ["Zn", "4c", 0.2982, 0, 0.4091]], "relaxed_in": "r²SCAN", "starting_structure": "a calculated one from the Open Quantum Materials Database"}, "ground_state": {"method": "r²SCAN", "program": "dft", "energy_above_hull_meV_per_atom": 15, "magnetic_order": "none"}, "notes_on_the_results": {"notes": ["The free electrons' plasma energy is 3.90 eV (3.7 along a, 4.8 along b and 3.1 along c). The plasmon is given for light polarised along b, where the crystal conducts best. That polarisation's ε₁ first rises through zero at 1.40 eV, but with an ε₂ of 21 that is too damped to count as a plasmon. The lowest zero that is sharp, or has little loss, is the plasmon at 12.93 eV.", "For light polarised along b, the ε₂ of the transitions between bands is already over 1 at 0.3 eV, the lowest energy that is looked at, so no onset is given. A clear window, in which it stays under 1 just above the plasmon, is looked for only where the plasmon lies under 5 eV.", "At 633 nm, by axis, ε is 0.29 + 12i along a, −4.0 + 22i along b and 9.3 + 20i along c. Depending on the polarisation, it reflects 45% along a, 59% along b and 49% along c, a contrast of 14 points.", "The absorption of a small sphere of it in water has no strong, clear peak between 0.5 and 5 eV, but rises to 74 μm² per μm³ by 5 eV. The sphere's plasmon needs ε₁ near −3.5 and a small ε₂.", "From 0.66 eV to 3.08 eV, ε₁ is negative for one polarisation and positive for another. But to count as hyperbolic it has to be larger in size than ε₂ in both, and no such range is 0.05 eV wide. Within that stretch it comes nearest at 1.44 eV, where ε is −7.3 + 18i along a, 1.6 + 21i along b and 7.3 + 23i along c."]}, "run_times": {"this_property": ["r²SCAN single point with independent-particle optics (8 atoms, 432 k-points, 216-point k-mesh for the optics, 135 bands, k·p interpolation between the k-points): 2.7 min on 4 vCPUs (AMD EPYC)."]}}